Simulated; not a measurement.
{"material": "amorphous Zr₈₇Ti₁₃ oxide", "nominal_atomic_percent": {"O": 66.67, "Ti": 4.33, "Zr": 29.0}, "how_its_cells_were_made": "The learned potential PET-MAD-S 1.6 cooled 6 melts of about 100 atoms (starting temperature 3500 to 4000 K) at 78 to 240 K/ps, with its pressure corrected to DFT's, to 45% of their starting temperature, and then to 300 K in a few ps. VASP, in r²SCAN+rVV10 without spin, then relaxed each glass's atoms and volume at 0 K. Springs kept the hot anions from pairing. So fast a quench leaves more disorder than a real glass has, and the composition may really crystallise or unmix.", "cell": "Number 4 of 6. One cell's values scatter about the glass's.", "atoms_in_the_cell": {"O": 66, "Ti": 4, "Zr": 29}, "structure": {"method": "A learned potential's quench, last relaxed in r²SCAN+rVV10 by our DFT code.", "cubic_cell_side_angstrom": 10.603, "positions_angstrom": {"O": [[1.45, 3.39, 9.72], [0.25, 0.74, 10.51], [1.81, 8.1, 5.58], [7.18, 0.75, 10.15], [2.89, 0.48, 10.47], [4.84, 3.65, 3.31], [4.46, 5.99, 1.36], [1.54, 0.06, 4.84], [7.53, 2.19, 4.22], [6.2, 10.31, 4.66], [2.25, 2.67, 7.39], [5.86, 6.14, 3.58], [2.88, 8.56, 8.01], [9.56, 4.28, 3.6], [6.59, 2.62, 1.59], [5.21, 1.12, 8.85], [4.41, 8.47, 5.72], [10.23, 2.27, 8.43], [4.99, 3.2, 5.74], [4.15, 0.79, 5.77], [7.67, 9.42, 6.83], [3.15, 0.42, 8.0], [9.12, 4.57, 7.42], [0.47, 5.69, 8.74], [8.64, 0.95, 1.52], [3.12, 6.07, 8.24], [2.94, 8.4, 0.07], [3.92, 8.4, 2.72], [0.89, 0.04, 7.44], [5.88, 6.32, 8.78], [9.27, 7.16, 2.79], [1.25, 5.41, 6.29], [3.36, 5.37, 4.76], [8.14, 6.87, 7.8], [4.17, 3.4, 0.79], [8.93, 0.03, 8.64], [5.18, 6.13, 6.31], [2.46, 5.76, 10.58], [7.61, 3.09, 9.24], [5.11, 9.99, 0.66], [1.42, 6.55, 3.32], [4.25, 1.05, 2.88], [0.59, 6.97, 0.58], [9.71, 3.24, 0.75], [7.06, 9.06, 2.83], [10.47, 3.11, 5.8], [7.26, 7.68, 5.08], [7.29, 4.6, 5.36], [6.94, 1.78, 6.8], [1.85, 1.16, 2.04], [0.06, 8.2, 8.25], [7.33, 7.98, 0.19], [1.53, 4.31, 2.06], [9.06, 5.59, 10.39], [7.53, 4.83, 2.3], [10.21, 1.69, 3.31], [5.71, 9.17, 8.37], [9.73, 9.68, 3.51], [4.71, 3.61, 8.76], [1.44, 9.09, 2.31], [6.23, 4.67, 0.02], [1.89, 2.91, 4.26], [9.42, 0.65, 5.78], [9.4, 9.34, 0.8], [9.95, 6.29, 5.02], [9.79, 8.59, 5.84]], "Ti": [[0.45, 1.52, 4.86], [9.93, 9.84, 7.31], [5.68, 4.66, 1.92], [5.13, 4.88, 4.93]], "Zr": [[2.59, 7.02, 1.7], [6.39, 7.64, 7.17], [4.34, 5.29, 9.81], [1.72, 7.32, 9.27], [7.21, 9.78, 0.96], [8.1, 5.91, 3.96], [7.65, 5.18, 9.09], [1.53, 1.33, 9.08], [5.84, 2.53, 10.32], [8.35, 2.99, 6.03], [2.93, 2.81, 2.43], [9.98, 6.64, 7.03], [5.51, 8.28, 3.94], [6.96, 0.24, 8.08], [9.15, 7.4, 0.84], [8.16, 9.72, 4.8], [3.26, 10.23, 1.76], [0.64, 3.89, 7.7], [10.58, 0.11, 1.9], [4.05, 9.76, 9.41], [4.19, 2.21, 7.34], [0.51, 4.72, 0.28], [5.5, 1.59, 4.4], [2.78, 9.91, 6.28], [8.49, 2.86, 2.45], [0.36, 8.15, 4.08], [3.12, 6.67, 6.3], [9.07, 1.71, 10.05], [0.85, 4.72, 4.26]]}}, "density": {"method": "The volume that VASP's r²SCAN+rVV10 gave after the learned potential's quench.", "known_error": "It was 4% from the measured density (root mean square) in 45 oxide glasses and dense films.", "g_per_cm3": 5.42}, "thermal_conductivity": {"method": "Calculated by the harmonic theory of Allen and Feldman, in r²SCAN+rVV10 without spin, by our plane-wave PAW DFT code. That relaxed the cell's atoms again at its volume, to 0.003 eV/Å, and found its force constants by perturbation theory, at 500 eV and Γ. They were interpolated to 4×4×4 wavevectors, with the long-ranged forces of the Born charges. A mode's diffusivity sums its couplings to the others by the heat flux, and we gave that sum's delta function a Gaussian's standard deviation of 1.2 meV, which is four spacings of the lower half of the modes. The modes have Bose–Einstein statistics, and the structure is frozen at every temperature. Anharmonicity, the long free paths of sound waves, any electrons' heat and a film's interfaces are left out.", "known_error": "It usually reads low, and it failed its check on films. For about 55 bulk oxide glasses at room temperature, it gave a median 0.8 of the measured value, and 0.65 to 1.1 for eight in ten. About a quarter of those were measured as diffusivities, which we multiplied by our own heat capacities. For 19 oxide and nitride films the median was 0.8 too, but that range was 0.5 to 1.6, and it predicted the changes between one laboratory's films no better than assuming none. In–Zn and In–Ga–Zn oxides read 0.45 to 0.75, and no oxide of Hf or Zr could be checked. Other temperatures are nearly unchecked, and the cold values can be much lower still, as Si₃N₄'s was at 100 K.", "at_300_k_w_per_m_k": 1.14, "along_x_y_and_z_at_300_k_w_per_m_k": [1.2, 1.14, 1.07], "by_temperature_w_per_m_k": {"100 K": 0.52, "150 K": 0.757, "200 K": 0.928, "250 K": 1.05, "300 K": 1.14, "400 K": 1.24, "500 K": 1.3, "600 K": 1.34}}, "dielectric_response": {"method": "Perturbation theory in r²SCAN+rVV10 by our DFT code, on a shifted 2×2×2 mesh, with the ions' part from the harmonic modes at Γ. One soft mode can dominate that part in a cell.", "known_error": "These weren't themselves checked against measurements. In 356 oxide cells both constants were a median 2% above those of a method in VASP, whose static constant erred by about 25% against measured oxides. That one was 1.6 to 1.8 times too high for five of nine films with much La or Zr, and only 0.4 to 0.6 of the four highest measured constants, those of Nb₂O₅, SrTa₂O₆, LaLuO₃ and a bismuth borate.", "electronic_dielectric_constant": 4.95, "static_dielectric_constant": 28.2, "mean_born_charges_e": {"O": -2.61, "Ti": 4.9, "Zr": 5.26}}, "notes_on_the_results": {"remarks": ["1 of the 6 melts showed Bragg peaks at first, and ended amorphous only when cooled again, faster."]}, "run_times": ["r²SCAN+rVV10 relaxation, perturbation theory with a field and Allen–Feldman sums in our DFT code (99 atoms): 506 s on 16 vCPUs (AMD EPYC)."]}